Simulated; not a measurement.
{"formula": "CaYGa3O7", "space_group": "Cmm2", "property": "electronic permittivity and Born charges", "method": {"name": "HSE06 perturbation theory, with the ions held, on the structure from r²SCAN", "program": "dft", "known_error": "In our tests of HSE06 on 19 crystals without moments, the electronic permittivity was typically 2% from the measured one, and at worst 35% too low."}, "notes": ["The indices and the reflectance, at normal incidence, hold well below the gap and above the vibrations, and the polarisability is by Clausius and Mossotti's relation. A single permittivity is a mean over directions, and the single index and the reflectance follow from the mean electronic permittivity. The principal indices are listed lowest first, and the birefringence is their spread.", "Tensors have x along a and y in the plane of a and b, and a Born tensor is that of the atom at its site's listed position, with a row for each direction of the field. An element's sites are numbered in the structure's order.", "The remaining notes are on the crystal's structure and ground state.", "The gap in r²SCAN is typically 20 to 30% too narrow, by our tests."], "caution": "Some of these results are doubtful; see the notes after them.", "structure": {"cell": {"a": 11.045, "b": 11.114, "c": 5.171}, "sites": [["Ca", "4e", 0, 0.1597, 0], ["Y", "4d", 0.34, 0, 0.0342], ["Ga", "4c", 0.25, 0.25, 0.5185], ["Ga", "4d", 0.1468, 0, 0.4797], ["Ga", "4e", 0, 0.3559, 0.5549], ["O", "2a", 0, 0, 0.3177], ["O", "2b", 0, 0.5, 0.7343], ["O", "4d", 0.1522, 0, 0.8262], ["O", "4e", 0, 0.3708, 0.2077], ["O", "8f", 0.1248, 0.2853, 0.734], ["O", "8f", 0.2253, 0.1222, 0.3011]], "relaxed_in": "r²SCAN", "starting_structure": "a calculated one from the Materials Project"}, "values": {"electronic_permittivity": 3.25, "refractive_index": 1.8, "principal_refractive_indices": [1.782, 1.811, 1.813], "birefringence": 0.031, "reflectance_below_the_gap": 0.082, "electronic_polarisability_Å3_per_formula_unit": 16.2, "electronic_permittivity_tensor": [[3.29, 0, 0], [0, 3.17, 0], [0, 0, 3.28]], "born_charges_e": [{"site": "Ca", "mean": 2.49, "tensor": [[2.36, 0, 0], [0, 2.7, -0.21], [0, -0.21, 2.4]]}, {"site": "Y", "mean": 3.76, "tensor": [[4.25, 0, -0.2], [0, 3.18, 0], [-0.02, 0, 3.85]]}, {"site": "Ga1", "mean": 2.7, "tensor": [[2.72, -0.19, 0], [-0.24, 3.07, 0], [0, 0, 2.32]]}, {"site": "Ga2", "mean": 2.56, "tensor": [[2.64, 0, 0.08], [0, 2.44, 0], [-0.03, 0, 2.59]]}, {"site": "Ga3", "mean": 2.53, "tensor": [[2.61, 0, 0], [0, 2.36, -0.17], [0, 0.07, 2.63]]}, {"site": "O1", "mean": -2.03, "tensor": [[-2.66, 0, 0], [0, -1.56, 0], [0, 0, -1.88]]}, {"site": "O2", "mean": -2.16, "tensor": [[-1.9, 0, 0], [0, -2.29, 0], [0, 0, -2.28]]}, {"site": "O3", "mean": -2.02, "tensor": [[-2.21, 0, -0.22], [0, -1.58, 0], [-0.33, 0, -2.26]]}, {"site": "O4", "mean": -2.01, "tensor": [[-1.97, 0, 0], [0, -1.84, 0.21], [0, 0.27, -2.21]]}, {"site": "O5", "mean": -1.94, "tensor": [[-2.24, 0.25, 0.18], [0.25, -1.84, 0.06], [0.22, -0.05, -1.73]]}, {"site": "O6", "mean": -2.02, "tensor": [[-1.82, -0.06, 0.27], [-0.03, -2.36, -0.37], [0.26, -0.38, -1.89]]}]}, "ground_state": {"method": "r²SCAN", "program": "dft", "energy_above_hull_meV_per_atom": 57, "magnetic_order": "none"}, "notes_on_the_results": {"notes": ["Those differ slightly, which adds to the error of any difference between the runs, and can by itself fail a check.", "The field's k-mesh was a little too coarse. So HSE06's response is corrected by two thirds of the change that r²SCAN shows from that mesh to a converged one, since HSE06's electronic permittivity changed by about that share in our tests. Uncorrected, the mean electronic permittivity is 3.22.", "The structure's stability wasn't tested in HSE06. In r²SCAN a vibration at Γ is imaginary, at 72i cm⁻¹."]}, "run_times": {"this_property": ["HSE06 single point (24 atoms, 8 k-points): 16 s on 16 vCPUs (Intel Xeon).", "HSE06 DFPT permittivity and Born charges with their ground state (24 atoms, 8 k-points): 8.6 min on 16 vCPUs (Intel Xeon).", "r²SCAN DFPT permittivity and Born charges with their ground state (24 atoms, 8 k-points): 3.7 min on 4 vCPUs (Intel Xeon).", "r²SCAN DFPT permittivity and Born charges with their ground state (24 atoms, 24 k-points, further k-points of its own for the field's response): 22 s on 16 vCPUs (Intel Xeon).", "Together these used 2.7 vCPU-hours."]}}